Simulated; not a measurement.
{"formula": "Ba2AgSi", "space_group": "R3m", "property": "one free layer's structure and bands, and the energy to peel it off the crystal", "method": {"name": "r²SCAN+rVV10", "program": "dft", "known_error": "Layers with moments or a Hubbard U are all but untested against measurement, and in our tests of r²SCAN+rVV10 on others its exfoliation energies lay within the wide scatter of measurements for three crystals and 35% under the one measurement for a fourth, and of gapless layers only graphene has been compared, whose work function it put 0.3 eV too low."}, "notes": ["The layer's values leave out spin–orbit coupling.", "The free layer keeps the order of spins that it has within the crystal, and no other was tried.", "r²SCAN can give a metal moments that the real one lacks, so the layer's may be false, and so may the bands that it has with them.", "The layer was relaxed with about 14 Å of vacuum between its images, keeping its symmetry, and wasn't tested for distortions or unstable vibrations. Its cell is converged to about 0.3% by its stress, with any steps made between relaxations in fixed cells.", "The space group and the ground state are the bulk crystal's, as are the sizes of the errors in the later notes, though their warnings about the method hold for the layer too."], "caution": "Some of these results are doubtful; see the notes after them.", "structure": {"free_layer": {"layer_group_in_its_standard_setting": "p-6m2", "cell": {"a": 4.628, "b": 4.628, "gamma": 120.0}, "columns": ["element", "x", "y", "height_Å"], "atoms": [["Ba", 0.0, 0.0, -2.056], ["Ba", 0.0, 0.0, 2.056], ["Ag", 0.3333, 0.6667, 0.0], ["Si", 0.6667, 0.3333, 0.0]], "relaxed_in": "r²SCAN+rVV10"}, "bulk_crystal": {"cell": {"a": 4.628, "c": 25.312}, "sites": [["Ba", "3a", 0, 0, 0], ["Ba", "3a", 0, 0, 0.164], ["Ag", "3a", 0, 0, 0.4154], ["Si", "3a", 0, 0, 0.7495]], "relaxed_in": "r²SCAN+rVV10", "starting_structure": "a guess, made by putting other elements into a known structure and scaling its cell"}}, "values": {"exfoliation_energy_meV_per_Å2": 36.1, "exfoliation_energy_meV_per_atom": 168, "layer_band_gap_eV": 0.0, "layer_states_at_fermi_level_per_eV_per_atom": 0.57, "layer_work_function_eV": 2.94, "layer_magnetic_order": "ferromagnetic", "layer_net_moment_μB_per_formula_unit": 0.93, "layer_thickness_between_outermost_nuclei_Å": 4.11, "layer_strain_when_freed_percent": 0.0, "layer_spacing_in_the_crystal_Å": 8.44, "shortest_contact_between_layers_Å": 5.05}, "ground_state": {"method": "r²SCAN+rVV10", "program": "dft", "energy_above_hull_meV_per_atom": 76, "magnetic_order": "ferromagnetic", "kind_of_order_is_decided_in_this_method": false}, "notes_on_the_results": {"notes": ["Those differ slightly, which adds to the error of any difference between the runs, and can by itself fail a check.", "The shortest contact between the crystal's layers is Ba–Ba, which may be partly a chemical bond, unlike those in the van der Waals crystals of our tests.", "The remaining notes are on the crystal's structure and ground state.", "The magnetic order is undecided, since a rougher run with opposed spins, which are slight within the atomic spheres, ended near or below parallel spins and wasn't followed up. DFT often gives a metal weak moments that the real one lacks, so this one's may not be real."]}, "run_times": {"this_property": ["r²SCAN+rVV10 single point, 2 runs (4 atoms, 1,152 k-points, spin-polarised): 28 to 43 s each on 16 vCPUs (AMD EPYC).", "r²SCAN+rVV10 single point, 2 runs (4 atoms, 144 k-points, spin-polarised, cell with vacuum): 77 to 85 s each on 4 vCPUs (AMD EPYC).", "r²SCAN+rVV10 relaxation in a fixed cell (4 atoms, 144 k-points, spin-polarised, cell with vacuum, 4 steps): 74 s on 16 vCPUs (AMD EPYC).", "r²SCAN+rVV10 single point with band energies (4 atoms, 144 k-points, bands at 78 k-points, spin-polarised, cell with vacuum): 26 s on 16 vCPUs (AMD EPYC).", "r²SCAN+rVV10 single point with band energies (4 atoms, 144 k-points, bands at 11 k-points, spin-polarised, cell with vacuum): 76 s on 4 vCPUs (AMD EPYC).", "Together these used 61 vCPU-minutes."]}}